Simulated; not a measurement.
{"material": "amorphous Si₆₁B₂₁P₁₈ oxide", "family": "silicate glasses and oxynitrides", "design": {"base": "Si", "second": "P", "second_percent": 18, "third": "B", "third_percent": 21, "fourth": null, "fourth_percent": 0, "nitrogen": 0}, "nominal_atomic_percent": {"B": 7.04, "O": 66.5, "P": 6.03, "Si": 20.44}, "method": "One cell of this glass, which learned potentials quenched from the melt and DFT then relaxed. One cell's values scatter about the glass's. Springs kept the hot anions from pairing. So fast a quench leaves more disorder than a real glass has, and the composition may really crystallise or unmix. VASP then calculated the cells in r²SCAN+rVV10 at one k-point, without spin. A cell counts as relaxed if no force is over 0.15 eV/Å. A learned potential proposes how the ions follow a strain or a field, and directions in which it slides are pinned. That can leave one cell's modulus a fifth too high. The moduli are Voigt's averages, an upper bound. Neighbours are counted within 1.32 times the cation's usual distance to its three nearest anions, and their means are over the cations. The mean bond length averages each kind of bond's median. The formation energy is from the elements' crystals and molecules, whose runs had their own cutoff and k-meshes, with no correction. The electrons' responses are plain r²SCAN's. The spectrum is of independent electrons on a finer mesh, with the empty bands raised by HSE06's shift. Tauc's line is fitted where α is 30,000 to 200,000 per cm, and no gap is given where it ends well below the cells' lowest transitions. The index is at 633 nm, from ε∞ in a finite field, with that spectrum's dispersion.", "check_against_measurements": {"summary": "Against measurements on dense films and bulk glasses of oxides and oxynitrides, this method's mean error, and its root-mean-square error in a change, were: density 1% low and 5% (45 cases); Young's modulus 18% low and 21% (29 cases); index 1% high and 3% (34 cases); dielectric constant κ 3% low and 37% (76 cases); Tauc gap 13% low and 23% (31 cases, and 1 with no value). Over amorphous materials of all sorts, they were 1% high and 2% for 50 bond lengths, and 1% high and 13% for 53 coordination numbers. No formation energy or thermal conductivity was compared.", "properties": {"density": {"bar": "met", "least_change_taken_as_resolved": "12%"}, "Young's modulus": {"bar": "missed, with an error in a change of 21% (23% among films), against a bar of 11% and 64% for predicting no change", "least_change_taken_as_resolved": "26%"}, "refractive index": {"bar": "missed, with an error in a change of 4.1% among films, against a bar of 3.5% and 19% for predicting no change", "least_change_taken_as_resolved": "7%"}, "dielectric constant κ": {"bar": "missed, with an error in a change of 37% (45% among films), against a bar of 15% and 90% for predicting no change", "least_change_taken_as_resolved": "45%"}, "Tauc gap": {"bar": "missed, with an error in a change of 23%, against a bar of 9% and 39% for predicting no change", "least_change_taken_as_resolved": "26%"}, "mean bond length": {"bar": "missed, with an error in a change of 2.7% among films, against a bar of 2% and 22% for predicting no change", "least_change_taken_as_resolved": "4%"}, "mean coordination number": {"bar": "missed, with an error in a change of 13% (15% among films), against a bar of 10% and 69% for predicting no change", "least_change_taken_as_resolved": "17%"}}}, "atoms_in_the_cell": {"B": 6, "O": 64, "P": 6, "Si": 20}, "density_g_per_cm3": 2.169, "youngs_modulus_gpa": 46.64, "mean_coordination": 3.844, "mean_bond_length_angstrom": 1.569, "formation_energy_ev_per_atom": -2.758, "static_dielectric_constant": 3.845, "refractive_index": 1.462, "tauc_gap_ev": 8.127, "bulk_modulus_gpa": 23.934, "shear_modulus_gpa": 19.843, "electronic_dielectric_constant": 2.117, "hse06_gap_between_levels_at_gamma_ev": 6.731, "failures": [], "structure_from_the_learned_potential": {"cubic_cell_side_angstrom": 11.202, "positions_angstrom": {"B": [[8.769, 2.754, 1.978], [4.231, 1.835, 9.459], [4.262, 2.871, 4.322], [0.657, 5.672, 9.764], [3.933, 8.318, 4.586], [9.418, 9.098, 0.581]], "O": [[9.131, 8.219, 10.8], [2.389, 10.947, 4.719], [8.892, 10.376, 0.489], [8.837, 1.683, 7.178], [8.344, 5.99, 9.825], [1.506, 5.539, 10.822], [6.534, 7.718, 2.3], [4.641, 1.123, 0.866], [9.86, 8.749, 1.802], [4.546, 10.939, 6.206], [4.742, 9.276, 8.276], [4.674, 8.971, 3.631], [0.35, 2.505, 7.675], [8.57, 3.084, 0.611], [8.076, 10.355, 9.185], [3.698, 2.024, 5.226], [0.693, 4.755, 8.755], [7.933, 3.962, 5.258], [8.881, 6.61, 2.969], [9.206, 1.118, 10.35], [0.279, 0.309, 3.254], [9.552, 4.28, 7.418], [3.243, 2.061, 10.321], [6.854, 4.307, 7.614], [2.107, 7.255, 1.612], [5.008, 2.872, 8.92], [4.363, 8.316, 5.884], [10.825, 6.31, 1.259], [4.562, 0.578, 9.002], [10.932, 6.661, 9.709], [10.041, 1.793, 4.937], [1.8, 9.547, 2.608], [2.276, 0.805, 7.071], [6.152, 4.904, 10.128], [6.926, 0.477, 11.076], [0.73, 0.389, 9.157], [1.527, 4.915, 2.313], [5.621, 3.058, 4.364], [9.95, 2.221, 2.314], [0.953, 2.796, 3.646], [2.577, 9.967, 9.499], [3.501, 3.577, 3.447], [6.288, 7.413, 10.506], [4.855, 9.98, 10.86], [0.241, 7.551, 3.465], [2.774, 7.699, 4.24], [2.802, 0.786, 2.362], [7.305, 9.464, 4.037], [6.7, 9.497, 6.565], [8.727, 10.997, 5.501], [1.879, 0.246, 0.181], [10.735, 6.72, 6.446], [9.174, 7.843, 8.148], [7.752, 3.006, 2.813], [2.271, 2.821, 1.198], [0.324, 9.606, 10.637], [6.104, 10.326, 1.937], [9.021, 8.467, 5.773], [7.581, 2.804, 9.578], [7.408, 5.724, 0.895], [8.2, 6.263, 6.491], [10.882, 0.22, 6.691], [10.05, 3.335, 9.799], [6.649, 5.308, 3.379]], "P": [[1.33, 10.587, 10.229], [6.977, 6.142, 10.635], [9.413, 7.269, 6.694], [8.848, 2.611, 10.383], [9.563, 0.92, 6.162], [8.205, 11.032, 10.459]], "Si": [[1.224, 5.982, 1.153], [5.089, 9.503, 6.725], [10.755, 3.728, 8.311], [5.572, 11.06, 0.622], [10.917, 1.772, 3.55], [10.245, 7.296, 2.409], [6.33, 3.73, 9.013], [8.153, 4.637, 6.7], [2.082, 3.457, 2.66], [0.8, 0.967, 7.654], [1.846, 11.029, 3.185], [6.139, 9.119, 2.984], [6.964, 3.834, 3.97], [2.985, 1.421, 0.728], [7.376, 6.368, 2.406], [1.754, 8.005, 3.013], [4.194, 10.254, 9.414], [7.893, 9.602, 5.512], [3.247, 0.59, 5.783], [9.448, 7.214, 9.622]]}}, "structure_relaxed_by_dft": {"cubic_cell_side_angstrom": 11.202, "positions_angstrom": {"B": [[8.783, 2.77, 1.978], [4.222, 1.838, 9.458], [4.273, 2.866, 4.327], [0.665, 5.664, 9.765], [3.943, 8.313, 4.586], [9.416, 9.094, 0.586]], "O": [[9.146, 8.212, 10.804], [2.394, 10.948, 4.712], [8.89, 10.376, 0.487], [8.831, 1.692, 7.162], [8.351, 5.991, 9.817], [1.507, 5.538, 10.832], [6.549, 7.733, 2.287], [4.63, 1.131, 0.851], [9.854, 8.744, 1.811], [4.54, 10.926, 6.206], [4.729, 9.27, 8.278], [4.67, 8.962, 3.615], [0.34, 2.494, 7.669], [8.596, 3.084, 0.604], [8.061, 10.339, 9.201], [3.707, 2.016, 5.229], [0.703, 4.744, 8.756], [7.94, 3.981, 5.251], [8.878, 6.602, 2.972], [9.184, 1.117, 10.346], [0.275, 0.31, 3.253], [9.554, 4.284, 7.419], [3.221, 2.058, 10.313], [6.855, 4.317, 7.616], [2.111, 7.247, 1.625], [5.013, 2.869, 8.933], [4.396, 8.31, 5.876], [10.828, 6.305, 1.268], [4.551, 0.575, 9.004], [10.938, 6.651, 9.699], [10.046, 1.794, 4.937], [1.789, 9.536, 2.614], [2.269, 0.796, 7.068], [6.163, 4.91, 10.134], [6.921, 0.474, 11.08], [0.712, 0.368, 9.151], [1.526, 4.911, 2.324], [5.635, 3.05, 4.365], [9.967, 2.246, 2.32], [0.967, 2.789, 3.666], [2.566, 9.976, 9.509], [3.514, 3.565, 3.44], [6.311, 7.423, 10.491], [4.842, 9.979, 10.868], [0.24, 7.541, 3.477], [2.774, 7.7, 4.252], [2.798, 0.77, 2.349], [7.293, 9.465, 4.044], [6.711, 9.511, 6.581], [8.726, 11.005, 5.493], [1.847, 0.253, 0.175], [10.729, 6.726, 6.424], [9.195, 7.85, 8.141], [7.76, 3.024, 2.803], [2.252, 2.811, 1.206], [0.317, 9.595, 10.639], [6.096, 10.343, 1.943], [9.015, 8.47, 5.773], [7.585, 2.819, 9.582], [7.42, 5.737, 0.885], [8.2, 6.276, 6.501], [10.869, 0.218, 6.685], [10.052, 3.324, 9.789], [6.64, 5.315, 3.371]], "P": [[1.313, 10.584, 10.23], [6.988, 6.149, 10.627], [9.414, 7.277, 6.69], [8.849, 2.613, 10.378], [9.558, 0.927, 6.154], [8.197, 11.029, 10.464]], "Si": [[1.227, 5.975, 1.161], [5.1, 9.5, 6.732], [10.761, 3.727, 8.304], [5.562, 11.066, 0.622], [10.924, 1.778, 3.552], [10.243, 7.29, 2.419], [6.327, 3.736, 9.014], [8.155, 4.644, 6.7], [2.088, 3.453, 2.669], [0.791, 0.955, 7.651], [1.841, 11.021, 3.182], [6.135, 9.125, 2.978], [6.966, 3.841, 3.965], [2.967, 1.419, 0.718], [7.374, 6.372, 2.399], [1.752, 7.997, 3.026], [4.184, 10.249, 9.418], [7.894, 9.61, 5.514], [3.247, 0.586, 5.783], [9.459, 7.218, 9.617]]}}, "run_times": ["melt and quench on the learned potential PET-MAD-S 1.6 (with VASP's single points, to correct its pressure), 6 runs (96 to 104 atoms): 6,676 to 11,226 s each on 4 vCPUs (AMD EPYC).", "r²SCAN+rVV10 relaxation in VASP, 6 runs (96 to 104 atoms): 308 to 882 s each on 16 vCPUs (AMD EPYC).", "r²SCAN response to a field in VASP, 4 runs (96 to 104 atoms): 1,134 to 1,656 s each on 16 vCPUs (AMD EPYC, Intel Xeon).", "r²SCAN response to a field in VASP (again, by damped steps, as the Born charges had missed their sum rule), 4 runs (96 to 104 atoms): 1,333 to 2,253 s each on 16 vCPUs (AMD EPYC, Intel Xeon).", "r²SCAN+rVV10 force constants in VASP, 4 runs (96 to 104 atoms): 379 to 780 s each on 16 vCPUs (AMD EPYC, Intel Xeon).", "r²SCAN+rVV10 elastic constants in VASP, 6 runs (96 to 104 atoms): 854 to 1,336 s each on 16 vCPUs (AMD EPYC).", "HSE06 levels in VASP, 4 runs (96 to 104 atoms): 135 to 201 s each on 16 vCPUs (AMD EPYC, Intel Xeon).", "r²SCAN optical spectrum in VASP, 4 runs (96 to 104 atoms): 516 to 748 s each on 16 vCPUs (AMD EPYC, Intel Xeon)."]}